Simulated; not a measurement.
{"formula": "Cs2RbYF6", "space_group": "Fm-3m", "property": "phonon spectrum", "method": {"name": "harmonic phonons by finite displacements in r²SCAN", "program": "Our DFT code for the forces and phonopy 4.13 for the interpolation, with our own scripts for the force constants and sums", "known_error": "In our tests of r²SCAN, 11 of 136 crystals with a measured structure had an imaginary mode, and in 7 crystals whose lowest mode was at 20i to 73i cm⁻¹, VASP's lay within 9 cm⁻¹ of it."}, "notes": ["The force constants are from frozen waves at 8 distinct wavevectors, on a superlattice that is at least 27 Å across.", "The LO–TO splitting is from Born charges and ε∞ found by perturbation theory in our DFT code with r²SCAN.", "The zone's boundary is listed only where a wave doubles the cell.", "The dispersion's lines are in the reciprocal axes of the conventional cell, and run from Γ up to the wave that doubles the primitive cell. At ζ = 0 the longitudinal modes have their shift for that direction.", "A negative frequency is an imaginary one.", "The remaining notes are on the crystal's structure and ground state.", "A real form can lie above another if it is made at high pressure or temperature. DFT can also misrank two forms, as r²SCAN puts rutile above anatase, and hcp Co above bcc.", "The gap of a halide in r²SCAN is typically 25 to 35% too narrow, by our tests."], "caution": "Some of these results are doubtful; see the notes after them.", "values": {"has_imaginary_modes": true, "most_imaginary_frequency_cm-1": -72, "most_imaginary_at": "Γ", "highest_frequency_cm-1": 492, "optical_frequencies_at_gamma_cm-1": [-72, -72, -72, 28, 28, 28, 32, 32, 32, 61, 61, 61, 108, 108, 108, 169, 169, 169, 182, 182, 182, 398, 398, 410, 410, 410, 492], "frequencies_at_zone_boundary_cm-1": {"X": [-69, -41, -41, -13, -13, 29, 33, 33, 37, 37, 61, 63, 76, 81, 81, 106, 106, 117, 149, 149, 188, 188, 194, 222, 398, 411, 411, 420, 431, 486], "L": [-64, -56, -56, 21, 21, 32, 32, 36, 44, 52, 52, 52, 87, 87, 98, 111, 111, 114, 158, 158, 175, 175, 191, 204, 397, 397, 411, 411, 470, 486]}, "dispersion_cm-1": {"(ζ, 0, 0)": {"ζ = 0": [-72, -72, -72, 0, 0, 0, 27, 27, 32, 32, 32, 61, 61, 61, 70, 108, 108, 145, 169, 169, 169, 182, 182, 197, 399, 399, 410, 410, 468, 492], "ζ = 1/2": [-70, -60, -60, 13, 13, 24, 24, 31, 36, 36, 49, 69, 71, 71, 97, 107, 107, 116, 159, 159, 182, 186, 186, 206, 398, 401, 411, 411, 460, 489], "ζ = 1": [-69, -41, -41, -13, -13, 29, 33, 33, 37, 37, 61, 63, 76, 81, 81, 106, 106, 117, 149, 149, 188, 188, 194, 222, 398, 411, 411, 420, 431, 486]}, "(ζ, ζ, 0)": {"ζ = 0": [-72, -72, -72, 0, 0, 0, 27, 27, 32, 32, 32, 61, 61, 61, 70, 108, 108, 145, 169, 169, 169, 182, 182, 197, 399, 399, 410, 410, 468, 492], "ζ = 1/2": [-62, -59, -56, 22, 26, 26, 28, 34, 41, 45, 51, 69, 75, 84, 92, 108, 112, 115, 160, 165, 166, 175, 202, 205, 397, 400, 411, 413, 461, 487], "ζ = 1": [-69, -41, -41, -13, -13, 29, 33, 33, 37, 37, 61, 63, 76, 81, 81, 106, 106, 117, 149, 149, 188, 188, 194, 222, 398, 411, 411, 420, 431, 486]}, "(ζ, ζ, ζ)": {"ζ = 0": [-72, -72, -72, 0, 0, 0, 27, 27, 32, 32, 32, 61, 61, 61, 70, 108, 108, 145, 169, 169, 169, 182, 182, 197, 399, 399, 410, 410, 468, 492], "ζ = 1/4": [-68, -65, -65, 22, 22, 29, 29, 31, 41, 41, 42, 57, 73, 73, 75, 110, 110, 134, 164, 164, 179, 179, 181, 201, 398, 398, 411, 411, 469, 489], "ζ = 1/2": [-64, -56, -56, 21, 21, 32, 32, 36, 44, 52, 52, 52, 87, 87, 98, 111, 111, 114, 158, 158, 175, 175, 191, 204, 397, 397, 411, 411, 470, 486]}}, "density_of_states": {"bin_width_cm-1": 25, "percent_of_modes": [6, 17, 8, 8, 10, 1, 9, 6, 5, 0, 0, 0, 0, 0, 0, 5, 9, 1, 3, 3], "percent_imaginary": 10.2}, "mean_frequency_cm-1": null, "zero_point_energy_meV_per_atom": null, "vibrational_entropy_J_per_K_mol_atoms": null, "isochoric_heat_capacity_J_per_K_mol_atoms": null}, "structure": {"cell": {"a": 9.652}, "sites": [["Cs", "8c", 0.25, 0.25, 0.25], ["Rb", "4a", 0, 0, 0], ["Y", "4b", 0.5, 0.5, 0.5], ["F", "24e", 0.2758, 0, 0]], "relaxed_in": "r²SCAN", "starting_structure": "a measured one from the Crystallography Open Database"}, "ground_state": {"method": "r²SCAN", "program": "our DFT code", "energy_above_hull_meV_per_atom": 11, "magnetic_order": "none"}, "notes_on_the_results": {"notes": ["There are imaginary modes at 8 of the 8 wavevectors that were calculated. The lowest calculated mode is 72i cm⁻¹ at Γ. It has 100% of its kinetic energy on F. F moves furthest. So the crystal would distort at 0 K, unless zero-point motion prevents it. Heat can make such a structure stable, which harmonic phonons can't show.", "The optical frequencies at Γ are without the shift of the longitudinal modes, which takes none above the highest.", "The sums over the modes don't count as values, since they need every mode to be real. With every imaginary mode, which is 10.2% of all, taken as a real one of the same size, the sums over the zone give a mean frequency of 158 cm⁻¹, a zero-point energy of 29.3 meV per atom, and at 298 K an entropy of 43.8 and a heat capacity of 23.1 J/(K·mol of atoms). The lowest gap in the spectrum runs from 99 to 106 cm⁻¹.", "The remaining notes are on the crystal's structure and ground state.", "The crystal lies 11 meV per atom above another structure of this formula, one from Alexandria in space group P-1."]}, "run_times": {"this_property": ["Our DFT code, r²SCAN single point, 13 runs: from 10 s (10 atoms, 4×4×4 k-mesh) to 40 s (20 atoms, 32 k-points) on 4 vCPUs (AMD EPYC), summing to 5.9 min.", "Our DFT code, r²SCAN single point, 25 runs (40 atoms, 16 k-points): 13 to 26 s each on 16 vCPUs (AMD EPYC), summing to 9.4 min.", "Our DFT code, r²SCAN DFPT permittivity and Born charges with their ground state (10 atoms, 4×4×4 k-mesh, further k-points of its own for the field's response): 22 s on 4 vCPUs (Intel Xeon Platinum 8375C).", "phonopy, phonon spectrum and thermal properties from given force constants (10 atoms): 2 s on 4 vCPUs (AMD EPYC).", "phonopy, phonon density of states from given force constants (10 atoms): 4 s on 4 vCPUs (AMD EPYC).", "phonopy, phonon dispersion from given force constants (10 atoms): 2 s on 4 vCPUs (AMD EPYC).", "Together these used 2.9 vCPU-hours."]}}